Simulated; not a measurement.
{"formula": "Ti2NbFe9", "space_group": "R-3m", "property": "relaxed structure and formation energy", "method": {"name": "r²SCAN", "program": "dft", "known_error": "On magnetic metals in our tests, it missed measured formation enthalpies by 0.08 eV per atom and volumes by 2% on average. Its competing phases and elements may have used any of our builds. Put on one zero, their energies agreed within 0.13 meV per atom in nine of ten, but about one magnetic run in fifty ended in another state."}, "notes": ["A learned potential took the relaxation's first steps, and DFT finished it. No distortion of lower symmetry was looked for, except any that an order of spins or orbitals brings, so the crystal may be unstable against one.", "The hull is built from a list of measured and predicted phases of these elements, in the same method. Most of those were relaxed by a learned potential and then loosely by DFT, which in a few left the potential's cell as it was.", "In our tests the cohesive energies of 22 transition metals missed by 0.4 eV per atom on average, and a compound carries its elements' errors in proportion.", "The states at the Fermi level are averaged over about 0.1 eV.", "A label such as Fe1 counts that element's sites, in the structure's order.", "The formation energy is relative to ω-Ti (lower in r²SCAN than its usual form), bcc Nb and ferromagnetic bcc Fe.", "Our list of phases has no other structure of this formula, so none was compared.", "r²SCAN puts the magnetic metals Cr, Fe and Co too low in energy beside many of their compounds, so one that has been made can seem unstable, most of all where that element is among its competing phases. In our tests, the formation energies of CoSb, Co₂P, Zr₂Co, HfCo₂, FeGe, FeSi and Cr₃Si lay about 0.1 to 0.2 eV per atom above measured ones, but those of Pt's alloys with Cr or Fe (CrPt₃, FePt, FePt₃ and Fe₃Pt) lay about as far below.", "r²SCAN can give a metal moments that are too large, or that the real one lacks, and can choose the wrong order."], "values": {"formation_energy_eV_per_atom": -0.036, "energy_above_hull_meV_per_atom": 83, "cohesive_energy_eV_per_atom": 4.85, "band_gap_eV": 0.0, "states_at_fermi_level_per_eV_per_atom": 0.56, "unenhanced_sommerfeld_coefficient_mJ_per_K2_per_mol_of_atoms": 1.31, "density_g_per_cm3": 7.27, "volume_Å3_per_atom": 13.17, "magnetic_order": "ferrimagnetic", "kind_of_order_is_decided_in_this_method": true, "net_moment_μB_per_formula_unit": 17.79, "dimensions_of_bonding": 3, "is_polar": false, "nearest_neighbours_Å": {"Fe–Fe": 2.38, "Ti–Fe": 2.76, "Nb–Fe": 2.78}, "neighbours": {"Ti": "12 Fe (6 at 2.76, 3 at 2.84 and 3 at 2.85 Å), 3 Ti at 3.01 Å and 1 Nb at 3.36 Å", "Nb": "18 Fe (6 at 2.78 and 12 at 3.13 Å) and 2 Ti at 3.36 Å", "Fe1": "6 Fe at 2.38 Å and 6 Ti at 2.84 Å [icosahedron]", "Fe2": "9 Fe (3 at 2.43, 3 at 2.45 and 3 at 2.78 Å) and 3 Nb at 2.78 Å", "Fe3": "7 Fe at 2.38 to 2.45 Å, 3 Ti (2 at 2.76 and 1 at 2.85 Å) and 2 Nb at 3.13 Å [icosahedron]"}, "lowest_mixture_of_other_formulas": [{"formula": "TiFe2", "space_group": "Fd-3m", "share_of_atoms": 0.5, "formation_energy_eV_per_atom": -0.218, "structure_is_by_analogy": true}, {"formula": "NbFe5", "space_group": "F-43m", "share_of_atoms": 0.5, "formation_energy_eV_per_atom": -0.019, "structure_is_from": "Alexandria"}], "energy_above_that_mixture_meV_per_atom": 83}, "structure": {"cell": {"a": 4.819, "c": 23.567}, "sites": [["Ti", "6c", 0, 0, 0.1425], ["Nb", "3a", 0, 0, 0], ["Fe", "3b", 0, 0, 0.5], ["Fe", "6c", 0, 0, 0.333], ["Fe", "18h", 0.1653, 0.8347, 0.2484]], "relaxed_in": "r²SCAN", "before_relaxation": {"source": "a calculated one from the Alexandria database", "space_group": "R-3m", "cell": {"a": 4.738, "c": 23.44}, "sites": [["Ti", "6c", 0, 0, 0.1423], ["Nb", "3a", 0, 0, 0], ["Fe", "3b", 0, 0, 0.5], ["Fe", "6c", 0, 0, 0.3335], ["Fe", "18h", 0.1644, 0.8356, 0.2477]]}}, "notes_on_the_results": {"notes": ["The TiFe₂ in the mixture lies 7 meV per atom below a measured form, which is in space group P6_3/mmc (COD 1539904)."]}, "run_times": {"relaxation_and_ground_state": ["The learned potential PET-OMat, first guess at the structure, which DFT may not use (12 atoms): 8 s on 4 vCPUs (Intel Xeon).", "r²SCAN single point, 2 runs (12 atoms, spin-polarised): 34 s (64 k-points) and 43 s (256 k-points, light settings) on 4 vCPUs (Intel Xeon).", "r²SCAN relaxation, 2 runs (12 atoms, 256 k-points, spin-polarised): 11 s (7 steps) and 24 s (6 steps) on 16 vCPUs.", "r²SCAN single point, 41 runs (12 atoms, 256 k-points, light settings): from 9 s to 5.8 min (spin-polarised) on 4 vCPUs (Intel Xeon), summing to 41 min.", "r²SCAN single point, 46 runs (spin-polarised): from 8 s (12 atoms, 500 k-points) to 75 s (12 atoms, 256 k-points, light settings) on 16 vCPUs, summing to 23 min.", "r²SCAN single point with band energies (12 atoms, 500 k-points, bands at 154 k-points, spin-polarised): 22 s on 16 vCPUs (Intel Xeon).", "Together these used 9.3 vCPU-hours."]}}